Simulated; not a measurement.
{"formula": "BaCuPS4", "space_group": "I-4", "property": "large polarons", "method": {"name": "r²SCAN+rVV10, by Fröhlich's model and Feynman's solution of it, from the band masses, the Born charges and the vibrations at Γ, with the response to a field in r²SCAN", "program": "dft", "known_error": "In our tests on six simple semiconductors and halides, the electrons' coupling lay within 20% of the value that follows from measurements in five (listed by Devreese, arXiv:cond-mat/0004497) and was half of it in CuCl (whose measured phonon we took from memory), and holes, edges of d or f bands and compounds of Pb, Bi or Po weren't tested."}, "notes": ["Masses are in electron masses, at the polar phonons' energy from each band edge, and α is the Fröhlich coupling. The model leaves out short-range forces, which can trap a carrier whatever its α.", "Here k is in the reciprocal vectors of the cell that is given.", "The remaining notes are on the crystal's structure and ground state.", "r²SCAN+rVV10 puts Cu's and Ag's filled d levels too high, so such a compound's gap is typically 0.6 to 1.1 eV too narrow, and can close."], "caution": "Some of these results are doubtful; see the notes after them.", "structure": {"cell": {"a": 6.807, "c": 7.751}, "sites": [["Ba", "2a", 0, 0, 0], ["Cu", "2b", 0, 0, 0.5], ["P", "2c", 0, 0.5, 0.25], ["S", "8g", 0.1367, 0.2659, 0.3714]], "relaxed_in": "r²SCAN+rVV10", "starting_structure": "a calculated one from the Alexandria database"}, "values": {"electron_frohlich_coupling": null, "electron_polaron_binding_meV": null, "electron_polaron_mass_m_e": null, "hole_frohlich_coupling": null, "hole_polaron_binding_meV": null, "hole_polaron_mass_m_e": null, "mean_longitudinal_polar_phonon_meV": null}, "ground_state": {"method": "r²SCAN+rVV10", "program": "dft", "energy_above_hull_meV_per_atom": 128, "magnetic_order": "none"}, "notes_on_the_results": {"notes": ["A polar vibration is so soft that the coupling depends on small errors in the forces. The lowest polar one lies at 41 cm⁻¹, and its kinetic energy is 83% S. Adding (2.5 meV)² to the square of each vibration's energy changes the coupling by more than our limit of 8%.", "ε∞ is 5.27 and ε₀ is 11.6, and 1/ε∞ − 1/ε₀, as a mean over directions, is 0.103. The longitudinal polar modes that screen most lie between 6 and 66 meV. One mean stands for them only roughly. Of all this, only ε∞ counts as a value.", "Electrons, at a point near k = (0.79, 0.19, 0): the conductivity mass is 1.5, and α uses ⟨√m⟩² = 1.7. Summed over the polar modes, α is 4.27, and with a mean phonon of 16 meV the length √(ħ/2mω) is 12.0 Å. The polaron is bound by 71.8 meV, and its mass is 5.9. With the band's anisotropy, the coupling is taken to add to the polaron's mass as α = 5.06 would in a round band. By direction and band, the masses run from about 0.75 to 3.8 or more, so one mass stands for them only roughly. None of these numbers for the electrons counts as a value, since they rest on that soft vibration.", "Holes, at Γ: the conductivity mass is 2.5, and α uses ⟨√m⟩² = 2.8. Summed over the polar modes, α is 5.59, and with a mean phonon of 16 meV the length √(ħ/2mω) is 9.3 Å. The polaron is bound by 96.6 meV, and its mass is 21. With the band's anisotropy, the coupling is taken to add to the polaron's mass as α = 6.32 would in a round band. By direction and band, the masses run from about 1.2 to 4.6 or more, so one mass stands for them only roughly. The polaron's binding and mass are unsure, since so strongly coupled a carrier may well trap itself and hop, which a large polaron's model doesn't describe. None of these numbers for the holes counts as a value, since they rest on that soft vibration, and since in r²SCAN+rVV10 another valley at a point near k = (0.36, 0.35, 0.52), or a flat stretch of the band, lies within 0.05 eV of their edge, and the model leaves that out."]}, "run_times": {"this_property": ["r²SCAN+rVV10 finite-difference Γ-point phonons with their ground state (7 atoms, 96 k-points): 21 s on 16 vCPUs (AMD EPYC).", "r²SCAN DFPT permittivity and Born charges with their ground state (7 atoms, 96 k-points, further k-points of its own for the field's response): 9 s on 16 vCPUs (Intel Xeon).", "r²SCAN+rVV10 single point with band energies (7 atoms, 4×4×4 k-mesh, bands at 197 k-points): 5 s on 16 vCPUs (AMD EPYC).", "r²SCAN+rVV10 single point with band energies, 4 runs (7 atoms, 4×4×4 k-mesh): from 7 s (bands at 1 k-point) to 17 s (bands at 49 k-points) on 4 vCPUs (Intel Xeon), summing to 48 s.", "Together these used 13 vCPU-minutes."]}}